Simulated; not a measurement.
{"formula": "Ca2AlRuO6", "space_group": "C2/m", "property": "magnetic ordering temperature, exchange couplings and magnons", "method": {"name": "r²SCAN linear response, with a classical Monte Carlo", "program": "The DFT code and UppASD 6.0.2", "known_error": "On insulators it came within a fifth of the measured ordering temperature for 10 of 16 in our first test, but within a quarter for only 3 of 11 in a second, where it gave 0.5 to 5 times the measured one."}, "notes": ["These values belong to the calculated collinear order, which may well not be the real one, and another order would have others.", "The spins are turned slightly, with all the electrons free to relax, and the energy is mapped on E = −Σ J e·e over pairs of unit vectors, so a positive J favours parallel spins.", "The response is on a k-mesh of 48 points, with 412 empty bands and a smearing of 0.05 eV.", "The model leaves out anisotropy, which can hold a collinear order against a small gain.", "The Curie–Weiss temperature is much rougher than an ordering temperature, and can have the wrong sign where couplings compete.", "A coupling's neighbours are the number of such pairs that an atom of its first site has, on average.", "With the same couplings, quantum spins S would have mean-field and Curie–Weiss temperatures (S + 1)/S times as large as these classical ones.", "An element's sites are numbered as they come in the structure.", "The remaining notes are on the crystal's structure and ground state.", "r²SCAN can choose the wrong magnetic order, or give one to a crystal that really has none."], "caution": "Some of these results are doubtful; see the notes after them.", "values": {"neel_temperature_K": null, "mean_field_temperature_K": null, "curie_weiss_temperature_K": -272, "model_keeps_the_order": false, "magnon_bandwidth_meV": null, "mean_spins_with_what_they_induce_μB": {"Ru": 2.85}, "chief_couplings": [{"pair": "Ru–Ru", "distance_Å": 5.32, "neighbours": 10, "spins": "60% opposed", "J_meV": {"from": -9.1, "to": -4.3}}, {"pair": "Ru–Ru", "distance_Å": 5.37, "neighbours": 2, "spins": "opposed", "J_meV": -5.3}, {"pair": "Ru–Ru", "distance_Å": 7.5, "neighbours": 2, "spins": "opposed", "J_meV": 0.7}, {"pair": "Ru–Ru", "distance_Å": 7.56, "neighbours": 4, "spins": "parallel", "J_meV": 0.47}]}, "structure": {"cell": {"a": 9.217, "b": 5.326, "c": 5.368, "beta": 125.58}, "sites": [["Ca", "4i", 0.2506, 0, 0.76], ["Al", "2a", 0, 0, 0], ["Ru", "2d", 0, 0.5, 0.5], ["O", "4i", 0.2467, 0, 0.3251], ["O", "8j", 0.0424, 0.2467, 0.7958]], "relaxed_in": "r²SCAN", "starting_structure": "a calculated one from the Alexandria database"}, "ground_state": {"method": "r²SCAN", "program": "dft", "energy_above_hull_meV_per_atom": 0, "magnetic_order": "antiferromagnetic"}, "notes_on_the_results": {"notes": ["In this calculation it is an insulator. The moments on O1 (0.12 μB) and O2 (0.11 μB) count as induced, and not as spins.", "All of one atom's couplings add up to: Ru +34.3 meV. In such a sum each counts as positive where it favours this order. The model fades them out between 7 and 14 Å, and each sum is of the faded ones, though the chief couplings are given whole. Pairs that the crystal's symmetry relates have different couplings in this order, which no Heisenberg model on a rigid lattice would give. The couplings are therefore averaged for all but the magnons, and then add up to: Ru +29.2 meV. In the model, parallel spins lie 50 meV per spin above this order, with the structure held.", "Cooled in UppASD, the model ends in another collinear order, 1.5 meV per spin below this order. That gain is 9.4% of the cooled state's energy. In that state the Ru–Ru pairs at 5.32 Å that are opposed in this order have a mean cosine of −0.33, and the Ru–Ru pairs at 5.32 Å that are parallel in this order have a mean cosine of 0.00.", "In a classical Monte Carlo (UppASD) the cooled state orders at 66 K, against 125 K in mean field. Since that state isn't the collinear order that was calculated, neither of its temperatures is given as a value. Couplings from small turns may not hold so far from the calculated order, so they suggest only that turning some spins would lower it.", "The remaining notes are on the crystal's structure and ground state.", "In rougher runs, whose k-points may differ, another magnetic order has nearly the lowest one's energy, and a gap in r²SCAN that is about 0.4 eV narrower.", "Without a U, the gap in r²SCAN of a compound with moments on an open d shell can be several times too narrow.", "The ground state leaves out spin–orbit coupling, which is strong on Ru, and can change or remove the moments, and with them the order and any gap."]}, "run_times": {"this_property": ["r²SCAN single point (40 atoms, 32 k-points, spin-polarised, light settings): 11 s on 16 vCPUs (AMD EPYC).", "r²SCAN single point with exchange couplings (40 atoms, 48 k-points, spin-polarised): 11 min on 16 vCPUs (AMD EPYC).", "UppASD, classical Heisenberg Monte Carlo temperature scan with the model's ground state and spin waves (4 spins and 172 couplings per cell, supercells of some thousands of spins): 24 s on 16 vCPUs (Intel Xeon).", "Together these used 3.1 vCPU-hours."]}}